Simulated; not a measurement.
{"material": "amorphous Pb₁₉Al₁₅La₁₅Te₅₁ oxide", "nominal_atomic_percent": {"Al": 5.64, "La": 5.64, "O": 62.41, "Pb": 7.14, "Te": 19.17}, "how_its_cells_were_made": "The learned potential PET-MAD-S 1.6 cooled 6 melts of about 100 atoms (starting temperature 3100 to 3600 K) at 68 to 79 K/ps, with its pressure corrected to DFT's, to 45% of their starting temperature, and then to 300 K in a few ps. VASP, in r²SCAN+rVV10 without spin, then relaxed each glass's atoms and volume at 0 K. Springs kept the hot anions from pairing. So fast a quench leaves more disorder than a real glass has, and the composition may really crystallise or unmix.", "cell": "Number 1 of 6. One cell's values scatter about the glass's.", "atoms_in_the_cell": {"Al": 6, "La": 6, "O": 63, "Pb": 7, "Te": 19}, "structure": {"method": "A learned potential's quench, last relaxed in r²SCAN+rVV10 by our DFT code.", "cubic_cell_side_angstrom": 11.863, "positions_angstrom": {"Al": [[8.26, 4.24, 1.13], [5.49, 9.34, 3.84], [6.51, 6.19, 2.18], [9.63, 0.29, 5.18], [6.0, 10.74, 0.97], [7.49, 11.77, 3.02]], "La": [[10.72, 6.38, 8.64], [10.66, 2.17, 2.44], [6.9, 3.25, 9.2], [10.75, 1.38, 7.98], [4.65, 4.34, 0.2], [4.02, 6.43, 5.11]], "O": [[10.11, 6.93, 10.94], [9.86, 10.4, 5.06], [11.27, 0.81, 5.5], [6.11, 8.0, 9.39], [7.63, 11.23, 1.37], [10.08, 9.72, 11.13], [1.78, 6.25, 4.51], [10.9, 11.69, 1.64], [4.8, 10.44, 5.17], [8.84, 0.8, 3.7], [5.15, 10.45, 2.47], [3.91, 2.55, 1.67], [11.15, 3.84, 8.88], [11.4, 1.71, 10.63], [4.82, 4.17, 4.69], [9.35, 6.98, 6.72], [4.53, 5.98, 2.35], [7.59, 10.4, 7.19], [6.1, 1.08, 3.1], [7.27, 10.24, 4.01], [7.42, 10.6, 10.05], [2.83, 5.76, 11.02], [0.15, 3.09, 4.18], [3.67, 8.48, 10.69], [8.87, 1.04, 6.57], [5.85, 9.36, 11.82], [8.31, 5.24, 8.51], [3.75, 8.41, 3.56], [5.88, 8.17, 5.3], [1.17, 5.98, 8.65], [3.33, 4.56, 6.91], [0.97, 0.77, 3.31], [0.63, 2.95, 1.2], [6.59, 4.29, 1.81], [9.05, 2.38, 9.66], [3.63, 10.88, 7.55], [8.54, 6.09, 1.68], [9.28, 2.83, 0.6], [1.13, 7.83, 10.51], [6.04, 3.6, 7.03], [8.64, 4.51, 5.74], [1.74, 11.52, 0.91], [9.77, 11.31, 8.91], [9.23, 8.16, 3.47], [11.39, 8.17, 1.17], [0.83, 2.52, 6.86], [1.93, 9.14, 8.54], [1.95, 7.14, 1.88], [6.03, 7.98, 2.52], [2.1, 0.3, 5.82], [2.67, 2.56, 4.61], [11.14, 8.72, 8.57], [9.09, 4.0, 2.87], [6.04, 1.0, 8.62], [3.53, 8.19, 6.59], [0.74, 11.36, 8.18], [6.05, 6.48, 0.37], [5.72, 5.29, 9.88], [7.82, 4.61, 11.26], [4.8, 2.67, 10.4], [7.24, 5.91, 3.86], [11.58, 5.82, 2.73], [5.0, 0.31, 0.6]], "Pb": [[1.98, 3.97, 2.89], [6.98, 3.35, 4.07], [1.77, 3.81, 8.56], [6.68, 0.51, 6.49], [9.11, 11.83, 11.43], [0.52, 6.13, 0.24], [1.65, 1.67, 11.65]], "Te": [[5.01, 9.34, 6.68], [9.17, 5.85, 3.54], [4.34, 0.78, 2.31], [10.36, 3.32, 10.66], [7.84, 5.83, 6.76], [0.63, 11.03, 2.31], [4.21, 1.16, 9.27], [4.15, 7.8, 1.81], [9.7, 8.25, 0.39], [0.74, 7.27, 3.35], [5.18, 9.47, 10.08], [4.35, 3.13, 6.22], [8.57, 9.89, 8.75], [8.54, 9.07, 4.96], [1.89, 10.49, 6.91], [1.06, 1.73, 5.16], [0.47, 9.62, 9.66], [2.69, 7.04, 9.57], [7.07, 6.35, 10.61]]}}, "density": {"method": "The volume that VASP's r²SCAN+rVV10 gave after the learned potential's quench.", "known_error": "It was 4% from the measured density (root mean square) in 45 oxide glasses and dense films.", "g_per_cm3": 5.85}, "thermal_conductivity": {"method": "Calculated by the harmonic theory of Allen and Feldman, in r²SCAN+rVV10 without spin, by our plane-wave PAW DFT code. That relaxed the cell's atoms again at its volume, to 0.003 eV/Å, and found its force constants by perturbation theory, at 500 eV and Γ. They were interpolated to 4×4×4 wavevectors, with the long-ranged forces of the Born charges. A mode's diffusivity sums its couplings to the others by the heat flux, and we gave that sum's delta function a Gaussian's standard deviation of 0.92 meV, which is four spacings of the lower half of the modes. The modes have Bose–Einstein statistics, and the structure is frozen at every temperature. Anharmonicity, the long free paths of sound waves, any electrons' heat and a film's interfaces are left out.", "known_error": "It usually reads low, and it failed its check on films. For about 55 bulk oxide glasses at room temperature, it gave a median 0.8 of the measured value, and 0.65 to 1.1 for eight in ten. About a quarter of those were measured as diffusivities, which we multiplied by our own heat capacities. For 19 oxide and nitride films the median was 0.8 too, but that range was 0.5 to 1.6, and it predicted the changes between one laboratory's films no better than assuming none. In–Zn and In–Ga–Zn oxides read 0.45 to 0.75, and no oxide of Hf or Zr could be checked. Other temperatures are nearly unchecked, and the cold values can be much lower still, as Si₃N₄'s was at 100 K.", "at_300_k_w_per_m_k": 0.447, "along_x_y_and_z_at_300_k_w_per_m_k": [0.464, 0.4, 0.475], "by_temperature_w_per_m_k": {"100 K": 0.259, "150 K": 0.332, "200 K": 0.383, "250 K": 0.42, "300 K": 0.447, "400 K": 0.479, "500 K": 0.497, "600 K": 0.508}}, "dielectric_response": {"method": "Perturbation theory in r²SCAN+rVV10 by our DFT code, on a shifted 2×2×2 mesh, with the ions' part from the harmonic modes at Γ. One soft mode can dominate that part in a cell.", "known_error": "These weren't themselves checked against measurements. In 356 oxide cells both constants were a median 2% above those of a method in VASP, whose static constant erred by about 25% against measured oxides. That one was 1.6 to 1.8 times too high for five of nine films with much La or Zr, and only 0.4 to 0.6 of the four highest measured constants, those of Nb₂O₅, SrTa₂O₆, LaLuO₃ and a bismuth borate.", "electronic_dielectric_constant": 4.23, "static_dielectric_constant": 19.5, "mean_born_charges_e": {"Al": 2.92, "La": 4.3, "O": -2.17, "Pb": 3.06, "Te": 3.8}}, "run_times": ["r²SCAN+rVV10 relaxation, perturbation theory with a field and Allen–Feldman sums in our DFT code (101 atoms): 881 s on 16 vCPUs (AMD EPYC)."]}